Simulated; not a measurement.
{"formula": "Mg8Cu", "space_group": "I4/mmm", "property": "relaxed structure and formation energy", "method": {"name": "r²SCAN", "program": "dft", "known_error": "On alloys and other crystals with few anions or none in our tests, it missed measured formation enthalpies by 0.05 eV per atom and volumes by 1.5% on average. Its competing phases and elements may have used any of our builds. Put on one zero, their energies agreed within 0.13 meV per atom in nine of ten, but about one magnetic run in fifty ended in another state."}, "notes": ["The hull is built from a list of measured and predicted phases of these elements, in the same method. Most of those were relaxed by a learned potential and then loosely by DFT, which in a few left the potential's cell as it was.", "In our tests the cohesive energies of 22 transition metals missed by 0.4 eV per atom on average, and a compound carries its elements' errors in proportion.", "The states at the Fermi level are averaged over about 0.1 eV.", "A label such as Mg1 counts that element's sites, in the structure's order.", "The formation energy is relative to hcp Mg and fcc Cu.", "Our list of phases has no other structure of this formula, so none was compared."], "structure": {"cell": {"a": 10.348, "c": 3.477}, "sites": [["Mg", "8h", 0.3476, 0.3476, 0], ["Mg", "8i", 0.3334, 0, 0], ["Cu", "2a", 0, 0, 0]], "relaxed_in": "r²SCAN", "before_relaxation": {"source": "a calculated one from the Alexandria database", "space_group": "I4/mmm", "cell": {"a": 11.013, "c": 3.176}, "sites": [["Mg", "8h", 0.3501, 0.3501, 0], ["Mg", "8i", 0.334, 0, 0], ["Cu", "2a", 0, 0, 0]]}}, "values": {"formation_energy_eV_per_atom": 0.037, "energy_above_hull_meV_per_atom": 69, "cohesive_energy_eV_per_atom": 1.92, "band_gap_eV": 0.0, "states_at_fermi_level_per_eV_per_atom": 0.39, "unenhanced_sommerfeld_coefficient_mJ_per_K2_per_mol_of_atoms": 0.93, "density_g_per_cm3": 2.3, "volume_Å3_per_atom": 20.68, "magnetic_order": "none", "dimensions_of_bonding": 3, "is_polar": false, "nearest_neighbours_Å": {"Mg–Cu": 2.83, "Mg–Mg": 2.99}, "neighbours": {"Mg1": "2 Cu at 2.83 Å and 12 Mg at 3.00 to 3.60 Å", "Mg2": "13 Mg (8 at 2.99 to 3.00 and 5 at 3.45 to 3.60 Å) and 1 Cu at 3.45 Å", "Cu": "8 Mg at 2.83 Å [cube]"}, "shortest_distances_of_other_pairs_Å": {"Cu–Cu": 3.48}, "lowest_mixture_of_other_formulas": [{"formula": "Mg", "share_of_atoms": 0.667}, {"formula": "Mg2Cu", "space_group": "Fddd", "share_of_atoms": 0.333, "formation_energy_eV_per_atom": -0.095, "structure_is_from": "the Materials Project"}], "energy_above_that_mixture_meV_per_atom": 69}, "notes_on_the_results": {"notes": ["DFT reaches this structure both by itself and after a learned potential has taken the relaxation's first steps. No distortion of lower symmetry was looked for, except any that an order of spins or orbitals brings, so the crystal may be unstable against one.", "No moments survive from a start with parallel spins."]}, "run_times": {"relaxation_and_ground_state": ["The learned potential PET-MAD, first guess at the structure, which DFT may not use (9 atoms): 10 s on 4 vCPUs (Intel Xeon).", "r²SCAN single point, 5 runs (9 atoms): from 6 s (160 k-points, light settings) to 13 s (648 k-points) on 4 vCPUs (AMD EPYC), summing to 45 s.", "r²SCAN relaxation (9 atoms, 375 k-points, 4 steps): 8 s on 16 vCPUs (Intel Xeon).", "r²SCAN relaxation, 2 runs (9 atoms, 81 k-points): 7 s (2 steps) and 10 s (5 steps) on 4 vCPUs (AMD EPYC).", "r²SCAN single point with band energies (9 atoms, 375 k-points, bands at 134 k-points): 6 s on 16 vCPUs (Intel Xeon).", "Together these used 8.5 vCPU-minutes."]}}